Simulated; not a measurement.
{"formula": "BaAgAu4", "space_group": "F-43m", "property": "Mössbauer parameters", "of": {"nucleus": "197Au"}, "method": {"name": "r²SCAN", "program": "dft", "known_error": "Those of linear gold(I) were 11 to 38% too small, and those of square-planar gold(III) up to 1.9 mm/s off, most of all where the measured one is near zero."}, "notes": ["Spin–orbit coupling is left out, which can move the gradients at and beside Au. In our tests it moved some heavy elements' by next to nothing, and Bi's in Bi₂Se₃ by over half."], "values": {"sites": {"Au": {"isomer_shift_mm_per_s": null, "quadrupole_splitting_mm_per_s": -2.65, "Vzz_1e21_V_per_m2": -25.0, "asymmetry": 0, "Vzz_axis": "along ⟨111⟩"}}}, "structure": {"cell": {"a": 8.036}, "sites": [["Ba", "4a", 0, 0, 0], ["Ag", "4c", 0.25, 0.25, 0.25], ["Au", "16e", 0.6239, 0.6239, 0.6239]], "relaxed_in": "r²SCAN", "starting_structure": "a calculated one from the Alexandria database"}, "ground_state": {"method": "r²SCAN", "program": "dft", "energy_above_hull_meV_per_atom": 82, "magnetic_order": "none"}, "notes_on_the_results": {"notes": ["The parameters are for atoms at rest. Velocities are for the γ ray of 77.3 keV. The splitting has the sign of eQVzz, for the ground level's tabulated quadrupole moment Q of +547 mb (Stone, IAEA, INDC(NDS)-0833, 2021).", "At Au the isomer shift comes out as +2.05 mm/s.", "By Löwdin's projections in the DFT code, Au's d orbitals hold 9.71 electrons, and dxy + dx²−y² − (dxz + dyz)/2 − dz² is +0.04, with z along the axis of Vzz. These counts move charge from anions to cations, so they compare only between sites with like neighbours, and to about 0.03 electron. A positive imbalance makes Vzz more positive, but uneven p orbitals, which aren't counted, often outweigh it.", "The isomer shift is against a source in Pt, from the density at the nucleus by a straight line that is fitted to the measured shifts of 12 sites. It misses those by nearly a fifth of their range, so the shift isn't given as a value."]}, "run_times": {"this_property": ["r²SCAN single point with electric field gradients (6 atoms, 15×15×15 k-mesh): 72 s on 4 vCPUs (Intel Xeon).", "r²SCAN single point with electric field gradients on a coarser k-mesh as a check (6 atoms, 11×11×11 k-mesh): 22 s on 4 vCPUs (Intel Xeon).", "r²SCAN single point (6 atoms, 9×9×9 k-mesh): 17 s on 4 vCPUs (Intel Xeon).", "Together these used 7.4 vCPU-minutes."]}}